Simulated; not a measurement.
{"series": "3 layers of BN, stacked as Ab Ca Ab", "what_changes": "the density of added electrons", "about": "These values are gathered from the members' own records, and the series may have further members that aren't given here. A pair of members is compared in the methods that have both. The methods disagree on it if two put it in opposite orders, each by more than any stated margin, and it's otherwise too close to tell if one is within that margin. Signs are counted likewise. A percentage is null where the mean size is within the margin. Agreement between methods doesn't show that they're right.", "quantities": [{"quantity": "the potential's step in the stack, in mV", "methods_and_checks": ["Plane-wave PAW DFT in VASP, for free-standing layers with static nuclei, each in its method's own structure. Each layer's type of structure is assumed, and it may never have been made in that form. A stacking's letters are its planes' sites from the bottom, with capitals for the anions and a space between layers. A step is the electrostatic potential in the vacuum above less that below. With carriers, r²SCAN+rVV10's steps are 38% off those measured in bilayers over one gate, and mostly too high. The atoms are held."], "members": [{"member": "−3×10¹³ electrons/cm²", "r²SCAN+rVV10": 0.0, "rev-vdW-DF2": 0.0, "rev-vdW-DF2 with spin–orbit coupling": 0.0, "LDA": 0.0}, {"member": "−1×10¹³ electrons/cm²", "r²SCAN+rVV10": 0.0, "rev-vdW-DF2": 0.0, "rev-vdW-DF2 with spin–orbit coupling": 0.0, "LDA": 0.0}, {"member": "−0.3×10¹³ electrons/cm²", "r²SCAN+rVV10": 0.0, "rev-vdW-DF2": 0.0, "rev-vdW-DF2 with spin–orbit coupling": 0.0, "LDA": 0.0}, {"member": "0×10¹³ electrons/cm²", "r²SCAN+rVV10": 0.0, "rev-vdW-DF2": 0.0, "rev-vdW-DF2 with spin–orbit coupling": 0.0, "LDA": 0.0}], "agreement": {"margin": 0.5, "all methods": {"on_each_member's_sign": {"agree": 0, "disagree": 0, "too_close_to_tell": 4}, "on_each_pair's_order": {"agree": 0, "disagree": 0, "too_close_to_tell": 6}}, "rev-vdW-DF2 against r²SCAN+rVV10": {"on_each_member's_sign": {"agree": 0, "disagree": 0, "too_close_to_tell": 4}, "on_each_pair's_order": {"agree": 0, "disagree": 0, "too_close_to_tell": 6}, "mean_difference": 0.0, "mean_absolute_difference_as_percent_of_the_mean_size": null, "mean_absolute_difference_in_changes_between_members_as_percent_of_their_mean_size": null}, "rev-vdW-DF2 with spin–orbit coupling against r²SCAN+rVV10": {"on_each_member's_sign": {"agree": 0, "disagree": 0, "too_close_to_tell": 4}, "on_each_pair's_order": {"agree": 0, "disagree": 0, "too_close_to_tell": 6}, "mean_difference": 0.0, "mean_absolute_difference_as_percent_of_the_mean_size": null, "mean_absolute_difference_in_changes_between_members_as_percent_of_their_mean_size": null}, "LDA against r²SCAN+rVV10": {"on_each_member's_sign": {"agree": 0, "disagree": 0, "too_close_to_tell": 4}, "on_each_pair's_order": {"agree": 0, "disagree": 0, "too_close_to_tell": 6}, "mean_difference": 0.0, "mean_absolute_difference_as_percent_of_the_mean_size": null, "mean_absolute_difference_in_changes_between_members_as_percent_of_their_mean_size": null}}}]}